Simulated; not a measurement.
{"formula": "Sr2Au2In", "space_group": "P4/mbm", "property": "plasma frequency and Fermi velocity", "method": {"name": "r²SCAN", "program": "The DFT code and BoltzTraP2 26.3.1", "known_error": "In our tests on 28 metals, its plasma frequencies missed the measured ones by 13% in the median and were mostly too high, most of all in the magnets Fe and FeSn, at 1.7 and 2.6 times the measured."}, "notes": ["BoltzTraP2 interpolated the bands from 3354 irreducible k-points. The sums over the Fermi surface are at 300 K, without spin–orbit coupling. The plasma frequency is Drude's, unscreened. All electrons are taken to have one mean free path λ, which isn't calculated. Correlations that make electrons heavier are left out."], "values": {"plasma_frequency_eV": 4.4, "rms_fermi_velocity_1e5_m_per_s": 5.6, "resistivity_times_mean_free_path_1e-16_ohm_m2": 16.2, "lowest_plasma_frequency_eV": 4.14, "highest_plasma_frequency_eV": 4.53, "resistivity_times_mean_free_path_along_best_axis_1e-16_ohm_m2": 15.4, "resistivity_times_mean_free_path_along_worst_axis_1e-16_ohm_m2": 18.1}, "structure": {"cell": {"a": 8.167, "c": 4.172}, "sites": [["Sr", "4g", 0.1761, 0.6761, 0], ["Au", "4h", 0.3754, 0.8754, 0.5], ["In", "2b", 0, 0, 0.5]], "relaxed_in": "r²SCAN", "starting_structure": "a calculated one from the Alexandria database"}, "ground_state": {"method": "r²SCAN", "program": "dft", "energy_above_hull_meV_per_atom": 42, "magnetic_order": "none"}, "notes_on_the_results": {"notes": ["The plasma frequency is 4.53 eV in the ab plane and 4.14 along c, with a root mean square of 4.40. On their own k-mesh, these sums have 0.66 states per eV and atom at the Fermi level.", "The resistivity times λ is 15.4 × 10⁻¹⁶ Ω m² in the ab plane and 18.1 along c, with a harmonic mean of 16.2."]}, "run_times": {"this_property": ["r²SCAN single point with band energies (10 atoms, 160 k-points, bands at 40 k-points): 23 s on 4 vCPUs (AMD EPYC).", "r²SCAN single point with band energies, 13 runs (10 atoms, 160 k-points): from 14 s (bands at 90 k-points) to 50 s (bands at 1,118 k-points) on 16 vCPUs, summing to 5.4 min.", "BoltzTraP2, band interpolation and Boltzmann transport, 5 runs (10 atoms, 8 bands): from 4 s (40 irreducible k-points) to 21 s (1,260 irreducible k-points) on 4 vCPUs (Intel Xeon), summing to 64 s.", "BoltzTraP2, band interpolation and Boltzmann transport (10 atoms, 8 bands, 3,354 irreducible k-points): 77 s on 32 vCPUs (AMD EPYC).", "Together these used 2.2 vCPU-hours."]}}